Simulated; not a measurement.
{"formula": "NaBaCrF6", "space_group": "P312", "property": "refractive index and optical absorption", "method": {"name": "r²SCAN+U by independent particles, moved to HSE06's gap, without excitons, local fields, phonons or spin–orbit coupling", "program": "dft", "known_error": "We have no test on magnets, and in our tests on 54 other crystals with direct gaps over 1.2 eV, it missed the refractive index measured below the gap by 3% on average."}, "notes": ["In a magnet one shift for all transitions is crude, and those within an ion's own shell, which colour many such crystals, are missing.", "The onsets share the error of HSE06's gap. In our tests on 44 magnetic insulators of 3d metals, HSE06 missed the measured gap, mostly an edge of absorption, by 0.7 eV on average, and was usually too wide.", "Coordinates of k are in the reciprocal axes of the conventional cell.", "The remaining notes are on the crystal's structure and ground state.", "In our tests on five chlorides and bromides, the gap in r²SCAN with a U was up to 1.5 eV too narrow. We have tested no fluoride, whose gap may be several eV too narrow.", "r²SCAN+U can choose the wrong magnetic order, or give one to a crystal that really has none."], "caution": "The crystal's structure or ground state is in some doubt; see the notes after the results.", "structure": {"cell": {"a": 5.566, "c": 5.411}, "sites": [["Na", "1a", 0, 0, 0], ["Ba", "1d", "1/3", "2/3", 0.5], ["Cr", "1e", "2/3", "1/3", 0], ["F", "6l", 0.3785, 0.0568, 0.7968]], "relaxed_in": "r²SCAN+U (U = 1 eV on Cr)", "starting_structure": "a calculated one from the Alexandria database"}, "values": {"refractive_index_at_long_wavelengths": 1.45, "electronic_permittivity": 2.09, "refractive_index_at_589_nm": 1.45, "refractive_index_at_589_nm_by_polarisation": {"across c": 1.45, "along c": 1.46}, "birefringence_at_long_wavelengths": 0.002, "birefringence_at_589_nm": 0.002, "abbe_number": 78, "onset_of_direct_absorption_at_1_per_μm_eV": 6.09, "onset_above_band_gap_eV": 0.14, "onset_of_direct_absorption_at_10_per_μm_eV": 8.72, "direct_absorption_at_589_nm_per_μm": 0, "efficiency_of_an_ideal_solar_cell_0.5_μm_thick_by_direct_absorption_percent": 0.0}, "ground_state": {"method": "r²SCAN+U", "program": "dft", "energy_above_hull_meV_per_atom": 29, "magnetic_order": "ferromagnetic", "kind_of_order_is_decided_in_this_method": false}, "notes_on_the_results": {"notes": ["Every transition is moved up by 1.75 eV, which makes the least direct gap 5.99 eV, as in HSE06. The band gap in HSE06 is 5.95 eV, and without phonons nothing is absorbed between the two.", "The transition across r²SCAN+U's least direct gap, at a point near k = (0.32, 0.3, 0.15), is forbidden or nearly so: its Kane energy 2|p|²/m is under 0.01 eV. No transition at that point up to 3.0 eV higher has a mean Kane energy of 1 eV.", "Some polarisation reaches 1 per μm at 6.04 eV, and at 6.12 eV all of them do, a spread of 0.08 eV. By axis, it is first reached at 6.12 eV across c and 6.04 eV along c. In between, the strongest absorption falls back to 1.3 per μm, at 6.12 eV.", "Up to 13 eV, the mean ε₂, smoothed by 0.1 eV, has peaks of 1.7 at 8.9 eV, 3.5 at 10.0 eV and 2.1 at 11.3 eV.", "The remaining notes are on the crystal's structure and ground state.", "The crystal lies 29 meV per atom above another structure of this formula, one from the Materials Project in space group Pna2_1.", "The magnetic order is undecided, since the lowest states are too close to rank with confidence.", "The gap depends on the order: in r²SCAN+U and on the same k-points, another state, with opposed spins and no net moment, has a gap that is 0.07 eV wider."]}, "run_times": {"this_property": ["HSE06 single point with band energies (9 atoms, 4×4×4 k-mesh, bands at 4 k-points, spin-polarised): 39 s on 16 vCPUs (AMD EPYC).", "r²SCAN+U single point with independent-particle optics (9 atoms, 392 k-points, 80 bands, k·p interpolation between the k-points, spin-polarised): 3.4 min on 4 vCPUs (Intel Xeon).", "r²SCAN+U single point with independent-particle optics (9 atoms, 392 k-points, 1 k-point for the optics, 28 empty bands, spin-polarised): 1.7 min on 4 vCPUs (Intel Xeon).", "Together these used 31 vCPU-minutes."]}}